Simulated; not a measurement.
{"formula": "Ba4OCl6", "space_group": "P6_3mc", "property": "orbital make-up of the electronic states", "method": {"name": "r²SCAN+rVV10, with Löwdin's projections of the states", "program": "our DFT code", "known_error": "In our tests on 61 crystals, our DFT code and VASP agreed within 0.05 eV on a centre and 1 point on a share nine times in ten, but another choice of orbitals often changes a share by 10 to 60% of itself, and typically moves a centre by 0.1 eV, or by 0.3 for an early metal's d and 0.7 for a metal's p."}, "notes": ["Our DFT code projects the states on free atoms' orbitals, made orthogonal by Löwdin's method, and our own script averages over energy, so counts and shares are approximate.", "A shell's centre is the mean energy of the middle 80% of its filled states, over all its element's atoms, and its marks are the means around their 10% and 90% points. Its count includes its share of the bonds, so a formally empty shell has one too.", "What a shell has below the lowest energy that is counted, as in the 2s bands of N, O and F, is left out, so its count can be short.", "Energies are from the valence-band top, and states are counted down to −12 eV, or −17 for Ba 5p. A shell may have gaps between its marks, so its centre is a mean and needn't be a level. Weight in a distant band can pull a mark far out, and the centre too.", "The shares of the highest filled and the lowest empty state are means over any states that are degenerate with them. Those within 0.3 eV can differ, since a flatter band nearby can outweigh that state.", "The rest of the states lies in shells that aren't named, such as most elements' outer s, or in no orbital, as between the atoms. At the lowest empty state it is so large that the named shells are a poor description. Most metals' empty p shells aren't projected on, so their neighbours' counts and shares take in part of that weight.", "The empty d shell of Ba is projected on for the shares, and not for the counts.", "The d shell of Ba is wide enough to take in part of the neighbours' states, so its weight in the filled states can be too high.", "These states are calculated without spin–orbit coupling, which would split Ba 5p.", "The remaining notes are on the crystal's structure and ground state.", "The gap of a halide in r²SCAN+rVV10 is typically 25 to 35% too narrow, by our tests."], "structure": {"cell": {"a": 9.968, "c": 7.487}, "sites": [["Ba", "2b", "1/3", "2/3", 0], ["Ba", "6c", 0.1955, 0.8045, 0.4349], ["O", "2b", "1/3", "2/3", 0.3333], ["Cl", "6c", 0.1448, 0.8552, 0.0325], ["Cl", "6c", 0.4716, 0.5284, 0.7199]], "relaxed_in": "r²SCAN+rVV10", "starting_structure": "a measured one from the Crystallography Open Database"}, "values": {"filled_shells": {"Ba 5p": {"electrons_per_atom": 6.0, "centre_eV": -10.84, "lower_mark_eV": -11.2, "upper_mark_eV": -10.2}, "O 2p": {"electrons_per_atom": 5.5, "centre_eV": -0.14, "lower_mark_eV": -1.7, "upper_mark_eV": 0.0}, "Cl 3p": {"electrons_per_atom": 5.8, "centre_eV": -1.97, "lower_mark_eV": -2.7, "upper_mark_eV": -1.3}}, "shares_within_0.3_eV_of_the_valence_band_top_percent": {"O 2p": 75, "Ba 5d": 11, "Cl 3p": 8, "the rest": 6}, "shares_within_0.3_eV_of_the_conduction_band_bottom_percent": {"Ba 5d": 71, "Cl 3p": 3, "the rest": 25}, "shares_of_the_highest_filled_state_percent": {"O 2p": 74, "Cl 3p": 12, "Ba 5d": 9, "the rest": 5}, "shares_of_the_lowest_empty_state_percent": {"Ba 5d": 14, "Cl 3p": 1, "the rest": 85}}, "ground_state": {"method": "r²SCAN+rVV10", "program": "our DFT code", "energy_above_hull_meV_per_atom": 0, "magnetic_order": "none"}, "notes_on_the_results": {"notes": ["The highest energy at which Ba 5p holds most of the states is −9.89 eV, and the next band begins 6.85 eV above that."]}, "run_times": {"this_property": ["Our DFT code, r²SCAN+rVV10 single point with density of states, 2 runs (22 atoms, 36 k-points, 392-point k-mesh for the density of states): 76 to 86 s each on 16 vCPUs (AMD EPYC).", "Of these, the runs added for the analysis of the shells (methods run: r²SCAN+rVV10) used 23 vCPU-minutes.", "Of these, the runs added for the analysis of the band edges (methods run: r²SCAN+rVV10) used 20 vCPU-minutes.", "A calculation may also rest on runs that weren't added for it."]}}